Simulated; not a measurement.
{"formula": "CaMoF6", "space_group": "R-3", "property": "magnetic ground state among collinear orders", "method": {"name": "r²SCAN+U (U = 2.7 eV on Mo)", "program": "dft", "known_error": "On oxides and halides with a U in our tests, it told rightly whether a magnet has a net moment or is an antiferromagnet in 158 of 184, missed measured ordered moments by 0.3 μB on average, and gave an order to 10 of 11 that really have none. Its competing phases and elements may have used one too. Put on one zero, their energies agreed within 0.13 meV per atom in nine of ten, but about one magnetic run in fifty ended in another state."}, "notes": ["The moments are spins alone, and a site's is that within a sphere whose radius is about 0.4 of its atom's shortest bond. That holds only a third to three quarters of a 4d or 5d ion's spin.", "The gap in r²SCAN+U may be too narrow, but a U on Mo or W can also open a gap in a crystal that is really a metal."], "caution": "Some of these results are doubtful; see the notes after them.", "structure": {"cell": {"a": 5.478, "c": 15.049}, "sites": [["Ca", "3a", 0, 0, 0], ["Mo", "3b", 0, 0, 0.5], ["F", "18f", 0.0274, 0.4022, 0.2448]], "relaxed_in": "r²SCAN+U (U = 2.7 eV on Mo)", "starting_structure": "a calculated one from the Materials Project"}, "values": {"magnetic_order": "ferromagnetic", "kind_of_order_is_decided_in_this_method": false, "net_moment_μB_per_formula_unit": 2.0, "magnetisation_T": 0.18, "site_moments_μB": {"Mo": 1.13}, "list_of_orders": [{"order": "parallel spins", "energy_meV_per_magnetic_atom": 0}, {"order": "spins opposed in none of the Mo–Mo pairs at 5.48 Å and all at 5.93 Å", "energy_meV_per_magnetic_atom": 0.1}, {"order": "spins opposed in 2/3 of the Mo–Mo pairs at 5.48 Å and 1/3 at 5.93 Å", "energy_meV_per_magnetic_atom": 0.1}, {"order": "spins opposed in 2/3 of the Mo–Mo pairs at 5.48 Å and 2/3 at 5.93 Å", "energy_meV_per_magnetic_atom": 0.1}]}, "ground_state": {"method": "r²SCAN+U", "program": "dft", "energy_above_hull_meV_per_atom": 0}, "notes_on_the_results": {"notes": ["By their coarse meshes of k-points, the list's energies can be several meV off.", "The lowest orders that were compared lie within 1 meV per magnetic atom of each other, so in this method the crystal would order only below about 10 K, if at all, unless other pairs of spins couple more strongly.", "The magnetic order is undecided, since the lowest states are too close to rank with confidence. One of them has opposed spins and no net moment, and the values are for another.", "This is the lowest state found from five collinear starts. The list's distances and energies, per Mo, are from rougher runs with fewer k-points, on the structure relaxed from parallel spins. With the full k-points, and relaxed only where that promised a gain, the best other state lies 0.1 meV per Mo higher. The gap depends on the order: in r²SCAN+U and on the same k-points, another state, with opposed spins and no net moment, has a gap that is 0.09 eV wider. The list leaves out the state without moments, which lies at +2153.", "The electrons with a U may settle in several states, and this is the lowest that a search found in this cell."]}}